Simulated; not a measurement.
{"formula": "Cu2NiSn", "space_group": "Fm-3m", "property": "relaxed structure and ground state", "method": {"name": "LDA", "program": "dft", "in_general": "The crystal is relaxed with density functional theory in a plane-wave PAW code, using LDA, the local density approximation, with spin. DFT starts from a learned potential's guess (PET-MAD or PET-OMat) where that lies near the starting structure, and from the starting structure too where the guess goes far. A few collinear magnetic orders are tried wherever a moment survives, and the relaxation keeps the starting symmetry unless such an order lowers it. All this is at 0 K, for perfectly ordered crystals, without zero-point energy, spin–orbit coupling, a Hubbard U or long-range dispersion forces.", "caveats": ["Its PAW files were made for PBE, and in tests two programs' LDA formation energies typically differed by 0.01 eV per atom, and by 0.02 in oxides."]}, "values": {"volume_Å3_per_atom": 12.87, "density_g_per_cm3": 9.82, "formation_energy_eV_per_atom": 0.026, "band_gap_eV": 0.0, "magnetic_order": "none"}, "structure": {"cell": {"a": 5.906}, "sites": [["Cu", "8c", 0.25, 0.25, 0.25], ["Ni", "4a", 0, 0, 0], ["Sn", "4b", 0.5, 0.5, 0.5]], "relaxed_in": "LDA", "starting_structure": "a calculated one from the Materials Project", "before_relaxation": {"space_group": "Fm-3m", "cell": {"a": 6.051}, "sites": [["Cu", "8c", 0.25, 0.25, 0.25], ["Ni", "4a", 0, 0, 0], ["Sn", "4b", 0.5, 0.5, 0.5]]}}, "notes_on_the_results": {"notes": ["Relaxed Cu₂NiSn: space group Fm-3m, 4 atoms in the primitive cell, 12.87 Å³ per atom, 9.82 g/cm³", "Neighbours: Cu has 4 Sn at 2.56 Å, 4 Ni at 2.56 Å and 6 Cu at 2.95 Å. Ni has 8 Cu at 2.56 Å and 6 Sn at 2.95 Å. Sn has 8 Cu at 2.56 Å and 6 Ni at 2.95 Å.", "Formation energy: 0.026 eV per atom, from fcc Cu (space group Fm-3m), ferromagnetic fcc Ni (space group Fm-3m) and white Sn (space group I4_1/amd; LDA puts this form 18 meV per atom lower than grey Sn).", "Magnetism: no moments. No lower state came from starting with parallel or opposed spins.", "Band gap (LDA): none, so it is a metal. The density of states at the Fermi level, averaged over about 0.1 eV, is 0.40 per eV per atom."]}, "run_times": {"this_calculation": ["The learned potential PET-OMat, first guess at the structure, which DFT may not use (4 atoms): 7 s on 4 vCPUs (Intel Xeon).", "LDA single point, 8 runs: from 3 s (4 atoms, 6×6×6 k-mesh, spin-polarised) to 9 s (8 atoms, 432 k-points, spin-polarised, light settings) on 4 vCPUs (AMD EPYC), summing to 37 s.", "LDA relaxation, 2 runs (4 atoms, 5 steps): 3 s (9×9×9 k-mesh) and 9 s (16×16×16 k-mesh) on 4 vCPUs (AMD EPYC).", "LDA single point with band energies (4 atoms, 1,024 k-points, bands at 145 k-points): 4 s on 4 vCPUs (AMD EPYC).", "Together these used 4.0 vCPU-minutes."]}}